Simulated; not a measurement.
{"formula": "In2AlAsSe3", "space_group": "Cm", "property": "Raman spectrum", "method": {"name": "harmonic modes at Γ, from force constants by displacements in r²SCAN+rVV10, and Born charges and Raman tensors by perturbation theory in r²SCAN, with Placzek's formula for a powder's areas at 532 nm and 300 K, off resonance", "program": "The DFT code, with our own scripts for the modes, their symmetries and their areas", "known_error": "In our tests on 40 insulators, half of 110 measured Raman lines were met within 1.4%, and nine in ten within 7%; the line of largest area was the one that is measured strongest in 8 of 10 crystals (whose spectra we took from memory), and no efficiency was set against a measured one."}, "notes": ["Strongest means of largest area. Widths aren't calculated, and a narrow line may stand taller.", "Only a few kinds of bond are examined in naming a mode's motion, so it may also stretch others.", "Stability away from Γ wasn't calculated."], "caution": "Some of these results are doubtful; see the notes after them.", "values": {"lines_allowed_by_symmetry": 18, "strongest_line_cm-1": 135, "strongest_line_percent_of_area": 46, "strongest_line_efficiency_1e-9_per_cm_per_sr": 5300, "total_efficiency_1e-9_per_cm_per_sr": 11000, "lines": [{"frequency_cm-1": 42, "symmetry": "A″", "area_percent_of_strongest": null, "kinetic_energy_and_motion": "Se 73%, In 20%"}, {"frequency_cm-1": 49, "symmetry": "A′", "area_percent_of_strongest": null, "kinetic_energy_and_motion": "In 47%, Se 41%"}, {"frequency_cm-1": 51, "symmetry": "A″", "area_percent_of_strongest": 10, "kinetic_energy_and_motion": "In 50%, Se 47%"}, {"frequency_cm-1": 76, "symmetry": "A″", "area_percent_of_strongest": 19, "kinetic_energy_and_motion": "As 52%, In 22%, Al 19%"}, {"frequency_cm-1": 81, "symmetry": "A′", "area_percent_of_strongest": 9, "kinetic_energy_and_motion": "In 43%, Se 40%"}, {"frequency_cm-1": 104, "symmetry": "A′", "area_percent_of_strongest": 23, "kinetic_energy_and_motion": "Se 59%, In 28%"}, {"frequency_cm-1": 135, "symmetry": "A′", "area_percent_of_strongest": 100, "kinetic_energy_and_motion": "Se 73%, In 23%"}, {"frequency_cm-1": 170, "symmetry": "A″", "area_percent_of_strongest": 5, "kinetic_energy_and_motion": "Se 66%, In 34%"}, {"frequency_cm-1": 178, "symmetry": "A′", "area_percent_of_strongest": 15, "kinetic_energy_and_motion": "Se 68%, In 24%"}, {"frequency_cm-1": 181, "symmetry": "A′", "area_percent_of_strongest": 3, "kinetic_energy_and_motion": "Se 83%"}, {"frequency_cm-1": 186, "symmetry": "A″", "area_percent_of_strongest": 3, "kinetic_energy_and_motion": "Se 66%, In 33%"}, {"frequency_cm-1": 205, "symmetry": "A′", "area_percent_of_strongest": 1, "kinetic_energy_and_motion": "In 45%, Se 38%, As 16%"}, {"frequency_cm-1": 220, "symmetry": "A′", "area_percent_of_strongest": "<1", "kinetic_energy_and_motion": "As 42%, Se 30%, In 26%"}, {"frequency_cm-1": 225, "symmetry": "A′", "area_percent_of_strongest": 4, "kinetic_energy_and_motion": "As 66%, In 27%"}, {"frequency_cm-1": 236, "symmetry": "A′", "area_percent_of_strongest": 17, "kinetic_energy_and_motion": "Se 52%, In 45%"}, {"frequency_cm-1": 322, "symmetry": "A′", "area_percent_of_strongest": 2, "kinetic_energy_and_motion": "Al 85%; stretches Al–Se"}, {"frequency_cm-1": 328, "symmetry": "A″", "area_percent_of_strongest": 1, "kinetic_energy_and_motion": "Al 73%, As 27%; stretches Al–As"}, {"frequency_cm-1": 417, "symmetry": "A′", "area_percent_of_strongest": 4, "kinetic_energy_and_motion": "Al 83%; stretches Al–Se"}], "optical_modes_by_where_symmetry_allows_them": {"Raman and infrared": "12A′ + 6A″"}, "mean_electronic_permittivity": 7.31}, "structure": {"cell": {"a": 13.566, "b": 4.05, "c": 7.021, "beta": 99.1}, "sites": [["In", "2a", 0, 0, 0], ["In", "2a", 0.2593, 0, 0.727], ["Al", "2a", 0.4927, 0, 0.4939], ["As", "2a", 0.0625, 0, 0.6678], ["Se", "2a", 0.3204, 0, 0.4061], ["Se", "2a", 0.5778, 0, 0.211], ["Se", "2a", 0.8061, 0, 0.9679]], "relaxed_in": "r²SCAN+rVV10", "starting_structure": "a calculated one, made by putting other elements into a structure from the Materials Project or the Crystallography Open Database and relaxing it with the learned potential PET-OMat"}, "ground_state": {"method": "r²SCAN+rVV10", "program": "dft", "energy_above_hull_meV_per_atom": 34, "magnetic_order": "none"}, "notes_on_the_results": {"notes": ["Its lines under 50 cm⁻¹ aren't counted among the strongest, in the shares or in the efficiencies. They lie close to the laser's own line, and their areas go nearly as the inverse square of an unsure frequency. As calculated, and in percent of the strongest line above 50 cm⁻¹, those areas are 14 at 42 and 7 at 49 cm⁻¹.", "In the vibration at 135 cm⁻¹, with the largest move of an atom taken as 0.1 Å, the first-order changes of length include +0.02 to +0.04 Å for Al–Se (2.32 to 2.45 Å long, and changing most at 2.32), +0.02 Å for Al–As (2.47 Å long), +0.01 to +0.03 Å for In–Se (2.52 to 2.65 Å long, and changing most at 2.65) and +0.03 to +0.08 Å for In–As (2.60 to 2.64 Å long, and changing most at 2.64).", "For the three strongest lines above 50 cm⁻¹, the sites with at least 15% of the kinetic energy are: Se1 (34%), Se3 (25%) and In2 (19%) in the A′ line at 135 cm⁻¹; Se2 (53%) and In2 (25%) in the A′ line at 104 cm⁻¹; As (52%), In1 (22%) and Al (19%) in the A″ line at 76 cm⁻¹. An element's sites are numbered in the structure's order.", "With a least direct gap of only 0.92 eV in r²SCAN+rVV10, the Raman strengths are rough, and in our test a gap of 1.2 eV gave ZnO the wrong strongest line. They grow fast as a gap narrows, so any error in the gap shows in them, and a laser of 2.33 eV that is near the real gap, or above it, gives other strengths, by resonance.", "Polar modes are given at their transverse frequencies, with only the Raman area that is scattered within about 15 cm⁻¹ of those. Their longitudinal and oblique waves scatter at other frequencies, up to 429 cm⁻¹, and are left out of the lines, the total and the shares.", "The remaining notes are on the crystal's structure and ground state.", "At its size, the gap in r²SCAN+rVV10 is typically 20 to 40% too narrow, by our tests, and can be under half the real one."]}, "run_times": {"this_property": ["r²SCAN+rVV10 finite-difference Γ-point phonons with their ground state (7 atoms, 128 k-points): 3.5 min on 16 vCPUs (Intel Xeon).", "r²SCAN DFPT permittivity and Born charges with their ground state (7 atoms, 128 k-points, further k-points of its own for the field's response): 8.3 min on 4 vCPUs (Intel Xeon Platinum 8488C).", "r²SCAN DFPT Raman tensors and χ⁽²⁾ with their ground state (7 atoms, 144 k-points, 1,008-point k-mesh for the density and further k-points of its own for the field's response): 12 min on 16 vCPUs (Intel Xeon).", "Together these used 4.8 vCPU-hours."]}}